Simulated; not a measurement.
{"formula": "Sr5CaZn4", "space_group": "P4/mmm", "property": "Bader charges", "method": {"name": "r²SCAN, with Bader's analysis of the density", "program": "our DFT code", "known_error": "In our tests on over 100 crystals, our DFT code's and VASP's mean charges of an element differed by 0.01 e in the median, and by about 0.3 e at most, in perchlorates, where our DFT code's match a calculation with all the electrons."}, "notes": ["Sites are numbered by element in the order of the structure's list, and are given only where an element's atoms differ by 0.05 e or more.", "A Bader charge is not an oxidation state: in a salt it's usually smaller, and in an alloy it also counts how the atoms share the space.", "Our own script averages the atoms' charges, and gives any maximum of the density on a bond between two like atoms of a non-metal or metalloid to those atoms.", "Electrons between the atoms, as in an electride, count as an atom's unless the density has a maximum there."], "structure": {"cell": {"a": 3.913, "c": 21.615}, "sites": [["Sr", "1a", 0, 0, 0], ["Sr", "2g", 0, 0, 0.1785], ["Sr", "2g", 0, 0, 0.355], ["Ca", "1d", 0.5, 0.5, 0.5], ["Zn", "2h", 0.5, 0.5, 0.0886], ["Zn", "2h", 0.5, 0.5, 0.2697]], "relaxed_in": "r²SCAN", "starting_structure": "a calculated one from the Alexandria database"}, "values": {"mean_charges_e": {"Sr": 1.17, "Ca": -0.39, "Zn": -1.37}, "charges_of_unlike_sites_e": {"Sr1": 1.23, "Sr2": 1.23, "Sr3": 1.08, "Zn1": -1.24, "Zn2": -1.5}, "mean_basin_volumes_Å3": {"Sr": 24.0, "Ca": 54.6, "Zn": 39.1}}, "ground_state": {"method": "r²SCAN", "program": "our DFT code", "energy_above_hull_meV_per_atom": 43, "magnetic_order": "none"}, "run_times": {"this_property": ["Our DFT code, r²SCAN single point with Bader charges (10 atoms, 324 k-points): 26 s on 4 vCPUs (AMD EPYC)."]}}